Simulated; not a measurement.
{"formula": "K10O3I4", "space_group": "I4/mmm", "property": "refractive index and optical absorption", "method": {"name": "r²SCAN+rVV10 by independent particles, moved to HSE06's gap, without excitons, local fields, phonons or spin–orbit coupling", "program": "dft", "known_error": "In our tests on 54 crystals with direct gaps over 1.2 eV, it missed the refractive index measured below the gap by 3% on average, while Abbe numbers were about a quarter too high, and absorption near the edge was often only half the measured."}, "notes": ["If p, d or f levels of I form a band edge, spin–orbit coupling mixes them, which can brighten a weak or forbidden transition, though not one that parity forbids, and can shrink the spread between polarisations.", "The onsets share the error of HSE06's gap. In our tests on 150 semiconductors to which it gave 1 to 4 eV, HSE06 missed the measured gap by 0.3 eV on average, and was up to about 1 eV too narrow in ionic ones.", "The remaining notes are on the crystal's structure and ground state.", "The gap in r²SCAN+rVV10 is typically 20 to 30% too narrow, by our tests."], "structure": {"cell": {"a": 5.239, "c": 38.269}, "sites": [["K", "4c", 0, 0.5, 0], ["K", "4e", 0, 0, 0.0687], ["K", "4e", 0, 0, 0.2042], ["K", "8g", 0, 0.5, 0.1369], ["O", "2a", 0, 0, 0], ["O", "4e", 0, 0, 0.1377], ["I", "4e", 0, 0, 0.297], ["I", "4e", 0, 0, 0.4318]], "relaxed_in": "r²SCAN+rVV10", "starting_structure": "a calculated one from the Alexandria database"}, "values": {"refractive_index_at_long_wavelengths": 1.72, "electronic_permittivity": 2.95, "refractive_index_at_589_nm": 1.77, "refractive_index_at_589_nm_by_polarisation": {"across c": 1.77, "along c": 1.78}, "birefringence_at_long_wavelengths": 0.008, "birefringence_at_589_nm": 0.008, "abbe_number": null, "onset_of_direct_absorption_at_1_per_μm_eV": 2.56, "onset_above_band_gap_eV": 0.14, "onset_of_direct_absorption_at_10_per_μm_eV": 4.91, "direct_absorption_at_589_nm_per_μm": 0, "efficiency_of_an_ideal_solar_cell_0.5_μm_thick_by_direct_absorption_percent": 10.4}, "ground_state": {"method": "r²SCAN+rVV10", "program": "dft", "energy_above_hull_meV_per_atom": 0, "magnetic_order": "none"}, "notes_on_the_results": {"notes": ["Every transition is moved up by 0.79 eV, which makes the least direct gap 2.43 eV, as in HSE06. That is also its band gap.", "The transition across r²SCAN+rVV10's least direct gap, at Γ, is weak: its Kane energy 2|p|²/m is 0.45 eV, as a mean over polarisations (0.67 across c and 0.00 along c). That is summed over the 2 transitions within about 0.03 eV of the lowest. The first transition at that point whose mean Kane energy is 1 eV or more lies 2.70 eV higher.", "Some polarisation reaches 1 per μm at 2.51 eV, and at 2.60 eV all of them do, a spread of 0.09 eV. By axis, it is first reached at 2.51 eV across c and 2.60 eV along c.", "Up to 9 eV, the mean ε₂, smoothed by 0.1 eV, has peaks of 4.6 at 7.7 eV and 4.9 at 8.8 eV.", "The mean index rises by 0.0729 from 656 to 486 nm, for an Abbe number of 10.6, which doesn't count, since the crystal absorbs at or near those wavelengths.", "Sunlight (AM1.5G) offers 7.2 mA/cm² above the band gap of 2.43 eV, of which a film 500 nm thick on a mirror, with no reflection at its front, absorbs 5.3. With only the radiative loss of a perfect absorber with that gap, a film's efficiency would be 10.4%."]}, "run_times": {"this_property": ["HSE06 single point with band energies (17 atoms, 25 k-points, bands at 4 k-points): 18 s on 16 vCPUs (AMD EPYC).", "r²SCAN+rVV10 single point with independent-particle optics (17 atoms, 49 k-points, 180 bands, k·p interpolation between the k-points): 1.7 min on 4 vCPUs (Intel Xeon).", "r²SCAN+rVV10 single point with independent-particle optics (17 atoms, 49 k-points, 1 k-point for the optics, 33 empty bands): 53 s on 4 vCPUs (Intel Xeon).", "Together these used 15 vCPU-minutes."]}}